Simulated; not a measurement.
{"formula": "BiNbO4", "space_group": "Cmc2_1", "property": "lattice thermal conductivity", "of": {"temperature_K": 300}, "method": {"name": "harmonic phonons by finite displacements in r²SCAN", "program": "Our DFT code for the forces and phonopy 4.13 for the interpolation, with our own scripts for the force constants and sums", "known_error": "In our tests of r²SCAN, 11 of 136 crystals with a measured structure had an imaginary mode, and in 7 crystals whose lowest mode was at 20i to 73i cm⁻¹, VASP's lay within 9 cm⁻¹ of it."}, "notes": ["The vibrations are calculated without spin–orbit coupling, which can shift them with such heavy atoms.", "The remaining notes are on the crystal's structure and ground state.", "With spin–orbit coupling a gap in r²SCAN is usually too narrow, so it needn't be nearer the real one than the gap without."], "caution": "Some of these results are doubtful; see the notes after them.", "structure": {"cell": {"a": 3.915, "b": 15.102, "c": 5.645}, "sites": [["Bi", "4a", 0, 0.1923, 0], ["Nb", "4a", 0, 0.4178, 0.0448], ["O", "4a", 0, 0.0933, 0.5827], ["O", "4a", 0, 0.3008, 0.2763], ["O", "4a", 0, 0.3242, 0.8064], ["O", "4a", 0, 0.4804, 0.3631]], "relaxed_in": "r²SCAN", "starting_structure": "a calculated one from the Open Quantum Materials Database"}, "values": {"conductivity_W_per_m_K": null}, "ground_state": {"method": "r²SCAN", "program": "our DFT code", "energy_above_hull_meV_per_atom": 25, "magnetic_order": "none"}, "notes_on_the_results": {"notes": ["No conductivity was calculated, since the Boltzmann equation needs every phonon to be real.", "There are imaginary modes at 4 of the 6 wavevectors that were calculated. The lowest calculated mode is 117i cm⁻¹ at Γ. It has 50% of its kinetic energy on O and 49% on Nb, and moves the atoms mostly along a. O moves furthest. So the crystal would distort at 0 K, unless zero-point motion prevents it. Heat can make such a structure stable, which harmonic phonons can't show.", "The remaining notes are on the crystal's structure and ground state.", "The crystal lies 25 meV per atom above another structure of this formula, a measured one (COD 1532718) in space group Pnna.", "Without spin–orbit coupling, a wide gap in r²SCAN of an oxide of Bi is typically within about 10% of the measured edge of absorption."]}, "run_times": {"this_property": ["Our DFT code, r²SCAN single point, 25 runs (12 atoms, 128 k-points): 23 to 35 s each on 4 vCPUs (AMD EPYC), summing to 12 min.", "Our DFT code, r²SCAN single point, 72 runs (24 atoms, 64 k-points): 15 to 44 s each on 16 vCPUs, summing to 24 min.", "Our DFT code, r²SCAN DFPT permittivity and Born charges with their ground state (12 atoms, 48 k-points, further k-points of its own for the field's response): 14 s on 16 vCPUs (AMD EPYC).", "phonopy, phonon spectrum and thermal properties from given force constants (12 atoms): 4 s on 4 vCPUs (AMD EPYC).", "phonopy, phonon density of states from given force constants (12 atoms): 2 s on 4 vCPUs (AMD EPYC).", "Together these used 7.3 vCPU-hours."]}}